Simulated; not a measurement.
{"material": "amorphous Ta₁O₁.₅₂N₀.₆₅ on 4H-SiC", "family": "amorphous insulators on GaN and silicon carbide", "design": {"channel": "4H-SiC", "host": "Ta", "guest": null, "share": 0.3, "nitrogen": 0.3}, "what": "one periodic stack of amorphous Ta₁O₁.₅₂N₀.₆₅ and 4H-SiC(0001), with two interfaces", "formula": "Ta30C120H24N22O54Si120", "method": "Quenched from the melt with the learned potential PET-MAD, and partly relaxed in r²SCAN with the channel's inner planes held. The barriers use this stack's line-up, HSE06 edges for the channel, and dielectric-dependent PBE0 edges for the vibrating glass. The channel is two mirrored halves, whose backs are capped with hydrogen and face each other across a gap.", "check_against_measurements": {"summary": "Barriers for holes were compared with 18 photoemission values from three groups, mostly of simple oxides on GaN. A change of insulator within one group's values was 0.63 eV off, against 1.03 eV for predicting no change, but among the metal oxides alone it was hardly better than predicting no change. Barriers for electrons failed the same check (1.6 eV off, no better than no change), and oxynitrides, the interface's own dipole and the other properties are unchecked.", "properties": {"barrier for holes": {"bar": "missed, with an error in a change of 0.63 eV, where 0.5 was allowed and predicting no change gives 1.03", "least_change_taken_as_resolved": "0.65 eV"}}, "failed": {"barrier for electrons": "an error in a change of 1.63 eV, against a bar of 0.50 and 1.60 for predicting no change"}}, "known_limit": "Against 12 measured cases on GaN and SiC, ten of this method's conduction edges were within about 0.8 eV, as often high as low. MgO's was about 3 eV too low, and that of an oxide of Al and Ti 1.5 eV too high. So a change in the barrier for electrons between insulators was no better than predicting none.", "caveats": ["By our own rule, a cell is partly crystallised if its cations' strongest Bragg peak is over half a perfect crystal's. Glassy ones have 0.15 to 0.4 of it, and some lie between.", "The hybrid's gaps of these glasses can miss those of real films by about 2 eV either way. Silica's is 9.9 eV against a measured 8.9 (Afanas'ev and Stesmans, 2000), and MgO's barriers on GaN are 2.3 eV for holes and 0.1 for electrons, against a measured 1.2 and 2.8 (Supardan and colleagues, 2019)."], "quench_ps": 13.8, "partly_crystallised": false, "strongest_bragg_peak_of_the_cations": 0.349, "barriers_ev": {"electrons": -0.394, "holes": 1.072}, "r2scan_gap_at_one_k_point_ev": 2.123, "largest_force_left_ev_angstrom": 0.081, "structure_from_learned_potential": {"lattice_angstrom": [[9.228, 5.328, 0.0], [-9.228, 5.328, 0.0], [0.0, 0.0, 44.509]], "sites_fractional": [["Si", 0.9958, 0.4996, 0.6177], ["Si", 0.1669, 0.8353, 0.6155], ["Si", 0.0041, 0.0061, 0.6171], ["Si", 0.1652, 0.338, 0.6159], ["Si", 0.332, 0.668, 0.6158], ["Si", 0.3312, 0.1678, 0.6166], ["Si", 0.5006, 0.5037, 0.6161], ["Si", 0.667, 0.8347, 0.6161], ["Si", 0.4991, 0.0008, 0.6158], ["Si", 0.6667, 0.3342, 0.6157], ["Si", 0.8358, 0.6697, 0.6147], ["Si", 0.8316, 0.1684, 0.6167], ["C", 0.1645, 0.6665, 0.6023], ["C", 0.3328, 0.0019, 0.6018], ["C", 0.1677, 0.172, 0.602], ["C", 0.3335, 0.5027, 0.6018], ["C", 0.499, 0.8333, 0.6015], ["C", 0.4992, 0.3349, 0.6029], ["C", 0.6678, 0.6685, 0.6017], ["C", 0.8349, 0.0018, 0.6026], ["C", 0.6652, 0.1676, 0.6016], ["C", 0.8328, 0.5006, 0.6017], ["C", 0.0023, 0.8381, 0.6017], ["C", 0.998, 0.3355, 0.6022], ["Si", 0.1661, 0.6663, 0.5595], ["Si", 0.3332, 0.0003, 0.5593], ["Si", 0.1666, 0.1676, 0.5595], ["Si", 0.3333, 0.5005, 0.5593], ["Si", 0.4997, 0.8332, 0.5592], ["Si", 0.4996, 0.3334, 0.5597], ["Si", 0.6668, 0.6671, 0.5592], ["Si", 0.8338, 0.0003, 0.5598], ["Si", 0.6664, 0.1667, 0.5593], ["Si", 0.8335, 0.4997, 0.5593], ["Si", 0.0005, 0.8346, 0.5593], ["Si", 0.9993, 0.3337, 0.5596], ["C", 0.1667, 0.5, 0.5451], ["C", 0.3333, 0.8333, 0.5451], ["C", 0.1667, 1.0, 0.5451], ["C", 0.3333, 0.3333, 0.5451], ["C", 0.5, 0.6667, 0.5451], ["C", 0.5, 0.1667, 0.5451], ["C", 0.6667, 0.5, 0.5451], ["C", 0.8333, 0.8333, 0.5451], ["C", 0.6667, 1.0, 0.5451], ["C", 0.8333, 0.3333, 0.5451], ["C", 0.0, 0.6667, 0.5451], ["C", 0.0, 0.1667, 0.5451], ["Si", 0.1667, 0.5, 0.5026], ["Si", 0.3333, 0.8333, 0.5026], ["Si", 0.1667, 1.0, 0.5026], ["Si", 0.3333, 0.3333, 0.5026], ["Si", 0.5, 0.6667, 0.5026], ["Si", 0.5, 0.1667, 0.5026], ["Si", 0.6667, 0.5, 0.5026], ["Si", 0.8333, 0.8333, 0.5026], ["Si", 0.6667, 1.0, 0.5026], ["Si", 0.8333, 0.3333, 0.5026], ["Si", 0.0, 0.6667, 0.5026], ["Si", 0.0, 0.1667, 0.5026], ["C", 0.1667, 0.6667, 0.4884], ["C", 0.3333, 0.0, 0.4884], ["C", 0.1667, 0.1667, 0.4884], ["C", 0.3333, 0.5, 0.4884], ["C", 0.5, 0.8333, 0.4884], ["C", 0.5, 0.3333, 0.4884], ["C", 0.6667, 0.6667, 0.4884], ["C", 0.8333, 0.0, 0.4884], ["C", 0.6667, 0.1667, 0.4884], ["C", 0.8333, 0.5, 0.4884], ["C", 0.0, 0.8333, 0.4884], ["C", 0.0, 0.3333, 0.4884], ["Si", 0.1667, 0.6667, 0.446], ["Si", 0.3333, 0.0, 0.446], ["Si", 0.1667, 0.1667, 0.446], ["Si", 0.3333, 0.5, 0.446], ["Si", 0.5, 0.8333, 0.446], ["Si", 0.5, 0.3333, 0.446], ["Si", 0.6667, 0.6667, 0.446], ["Si", 0.8333, 0.0, 0.446], ["Si", 0.6667, 0.1667, 0.446], ["Si", 0.8333, 0.5, 0.446], ["Si", 0.0, 0.8333, 0.446], ["Si", 0.0, 0.3333, 0.446], ["C", 1.0, 0.5, 0.432], ["C", 0.1667, 0.8333, 0.432], ["C", 0.0, 0.0, 0.432], ["C", 0.1667, 0.3333, 0.432], ["C", 0.3333, 0.6667, 0.432], ["C", 0.3333, 0.1667, 0.432], ["C", 0.5, 0.5, 0.432], ["C", 0.6667, 0.8333, 0.432], ["C", 0.5, 1.0, 0.432], ["C", 0.6667, 0.3333, 0.432], ["C", 0.8333, 0.6667, 0.432], ["C", 0.8333, 0.1667, 0.432], ["Si", 1.0, 0.5, 0.3894], ["Si", 0.1667, 0.8333, 0.3894], ["Si", 0.0, 0.0, 0.3894], ["Si", 0.1667, 0.3333, 0.3894], ["Si", 0.3333, 0.6667, 0.3894], ["Si", 0.3333, 0.1667, 0.3894], ["Si", 0.5, 0.5, 0.3894], ["Si", 0.6667, 0.8333, 0.3894], ["Si", 0.5, 1.0, 0.3894], ["Si", 0.6667, 0.3333, 0.3894], ["Si", 0.8333, 0.6667, 0.3894], ["Si", 0.8333, 0.1667, 0.3894], ["C", 0.1667, 0.6667, 0.3752], ["C", 0.3333, 0.0, 0.3752], ["C", 0.1667, 0.1667, 0.3752], ["C", 0.3333, 0.5, 0.3752], ["C", 0.5, 0.8333, 0.3752], ["C", 0.5, 0.3333, 0.3752], ["C", 0.6667, 0.6667, 0.3752], ["C", 0.8333, 0.0, 0.3752], ["C", 0.6667, 0.1667, 0.3752], ["C", 0.8333, 0.5, 0.3752], ["C", 0.0, 0.8333, 0.3752], ["C", 0.0, 0.3333, 0.3752], ["H", 0.1667, 0.6667, 0.3512], ["H", 0.3333, 0.0, 0.3512], ["H", 0.1667, 0.1667, 0.3512], ["H", 0.3333, 0.5, 0.3512], ["H", 0.5, 0.8333, 0.3512], ["H", 0.5, 0.3333, 0.3512], ["H", 0.6667, 0.6667, 0.3512], ["H", 0.8333, 0.0, 0.3512], ["H", 0.6667, 0.1667, 0.3512], ["H", 0.8333, 0.5, 0.3512], ["H", 0.0, 0.8333, 0.3512], ["H", 0.0, 0.3333, 0.3512], ["Si", 0.0007, 0.5075, 0.0004], ["Si", 0.1722, 0.8439, 0.0014], ["Si", 0.9985, 0.0, 0.999], ["Si", 0.1612, 0.3341, 0.9989], ["Si", 0.3304, 0.6717, 0.9986], ["Si", 0.3353, 0.1707, 0.0014], ["Si", 0.4965, 0.5026, 0.9996], ["Si", 0.6603, 0.8317, 0.9993], ["Si", 0.5031, 0.0055, 1.0], ["Si", 0.6679, 0.3349, 0.0002], ["Si", 0.8235, 0.6657, 0.9975], ["Si", 0.8329, 0.1692, 0.0003], ["C", 0.1669, 0.6722, 0.0144], ["C", 0.3375, 0.0062, 0.0155], ["C", 0.1655, 0.1693, 0.0136], ["C", 0.329, 0.5019, 0.0127], ["C", 0.4977, 0.8355, 0.014], ["C", 0.5018, 0.3385, 0.0139], ["C", 0.6627, 0.6683, 0.0142], ["C", 0.8303, 1.0, 0.0131], ["C", 0.6678, 0.1694, 0.0149], ["C", 0.8321, 0.504, 0.0133], ["C", 0.9967, 0.8317, 0.013], ["C", 0.9982, 0.3375, 0.014], ["Si", 0.167, 0.6677, 0.0566], ["Si", 0.3343, 0.0009, 0.0571], ["Si", 0.1662, 0.1671, 0.0562], ["Si", 0.3325, 0.5005, 0.0558], ["Si", 0.4996, 0.8335, 0.0563], ["Si", 0.5006, 0.3345, 0.0565], ["Si", 0.6663, 0.6672, 0.0563], ["Si", 0.8324, 0.9996, 0.056], ["Si", 0.6668, 0.1669, 0.0568], ["Si", 0.8332, 0.5011, 0.0561], ["Si", 0.9988, 0.8324, 0.0559], ["Si", 0.9997, 0.3341, 0.0565], ["C", 0.1667, 0.5, 0.0706], ["C", 0.3333, 0.8333, 0.0706], ["C", 0.1667, 1.0, 0.0706], ["C", 0.3333, 0.3333, 0.0706], ["C", 0.5, 0.6667, 0.0706], ["C", 0.5, 0.1667, 0.0706], ["C", 0.6667, 0.5, 0.0706], ["C", 0.8333, 0.8333, 0.0706], ["C", 0.6667, 1.0, 0.0706], ["C", 0.8333, 0.3333, 0.0706], ["C", 0.0, 0.6667, 0.0706], ["C", 0.0, 0.1667, 0.0706], ["Si", 0.1667, 0.5, 0.1131], ["Si", 0.3333, 0.8333, 0.1131], ["Si", 0.1667, 1.0, 0.1131], ["Si", 0.3333, 0.3333, 0.1131], ["Si", 0.5, 0.6667, 0.1131], ["Si", 0.5, 0.1667, 0.1131], ["Si", 0.6667, 0.5, 0.1131], ["Si", 0.8333, 0.8333, 0.1131], ["Si", 0.6667, 1.0, 0.1131], ["Si", 0.8333, 0.3333, 0.1131], ["Si", 0.0, 0.6667, 0.1131], ["Si", 0.0, 0.1667, 0.1131], ["C", 0.1667, 0.6667, 0.1273], ["C", 0.3333, 0.0, 0.1273], ["C", 0.1667, 0.1667, 0.1273], ["C", 0.3333, 0.5, 0.1273], ["C", 0.5, 0.8333, 0.1273], ["C", 0.5, 0.3333, 0.1273], ["C", 0.6667, 0.6667, 0.1273], ["C", 0.8333, 0.0, 0.1273], ["C", 0.6667, 0.1667, 0.1273], ["C", 0.8333, 0.5, 0.1273], ["C", 0.0, 0.8333, 0.1273], ["C", 0.0, 0.3333, 0.1273], ["Si", 0.1667, 0.6667, 0.1697], ["Si", 0.3333, 0.0, 0.1697], ["Si", 0.1667, 0.1667, 0.1697], ["Si", 0.3333, 0.5, 0.1697], ["Si", 0.5, 0.8333, 0.1697], ["Si", 0.5, 0.3333, 0.1697], ["Si", 0.6667, 0.6667, 0.1697], ["Si", 0.8333, 0.0, 0.1697], ["Si", 0.6667, 0.1667, 0.1697], ["Si", 0.8333, 0.5, 0.1697], ["Si", 0.0, 0.8333, 0.1697], ["Si", 0.0, 0.3333, 0.1697], ["C", 1.0, 0.5, 0.1837], ["C", 0.1667, 0.8333, 0.1837], ["C", 0.0, 0.0, 0.1837], ["C", 0.1667, 0.3333, 0.1837], ["C", 0.3333, 0.6667, 0.1837], ["C", 0.3333, 0.1667, 0.1837], ["C", 0.5, 0.5, 0.1837], ["C", 0.6667, 0.8333, 0.1837], ["C", 0.5, 1.0, 0.1837], ["C", 0.6667, 0.3333, 0.1837], ["C", 0.8333, 0.6667, 0.1837], ["C", 0.8333, 0.1667, 0.1837], ["Si", 1.0, 0.5, 0.2263], ["Si", 0.1667, 0.8333, 0.2263], ["Si", 0.0, 0.0, 0.2263], ["Si", 0.1667, 0.3333, 0.2263], ["Si", 0.3333, 0.6667, 0.2263], ["Si", 0.3333, 0.1667, 0.2263], ["Si", 0.5, 0.5, 0.2263], ["Si", 0.6667, 0.8333, 0.2263], ["Si", 0.5, 1.0, 0.2263], ["Si", 0.6667, 0.3333, 0.2263], ["Si", 0.8333, 0.6667, 0.2263], ["Si", 0.8333, 0.1667, 0.2263], ["C", 0.1667, 0.6667, 0.2404], ["C", 0.3333, 0.0, 0.2404], ["C", 0.1667, 0.1667, 0.2404], ["C", 0.3333, 0.5, 0.2404], ["C", 0.5, 0.8333, 0.2404], ["C", 0.5, 0.3333, 0.2404], ["C", 0.6667, 0.6667, 0.2404], ["C", 0.8333, 0.0, 0.2404], ["C", 0.6667, 0.1667, 0.2404], ["C", 0.8333, 0.5, 0.2404], ["C", 0.0, 0.8333, 0.2404], ["C", 0.0, 0.3333, 0.2404], ["H", 0.1667, 0.6667, 0.2645], ["H", 0.3333, 0.0, 0.2645], ["H", 0.1667, 0.1667, 0.2645], ["H", 0.3333, 0.5, 0.2645], ["H", 0.5, 0.8333, 0.2645], ["H", 0.5, 0.3333, 0.2645], ["H", 0.6667, 0.6667, 0.2645], ["H", 0.8333, 0.0, 0.2645], ["H", 0.6667, 0.1667, 0.2645], ["H", 0.8333, 0.5, 0.2645], ["H", 0.0, 0.8333, 0.2645], ["H", 0.0, 0.3333, 0.2645], ["N", 0.9687, 0.9573, 0.8678], ["Ta", 0.6764, 0.0044, 0.6772], ["N", 0.3709, 0.6776, 0.8562], ["N", 0.2029, 0.0834, 0.9103], ["O", 0.1624, 0.3599, 0.6527], ["N", 0.9346, 0.8378, 0.8128], ["O", 0.1386, 0.5947, 0.901], ["Ta", 0.9718, 0.6651, 0.6821], ["N", 0.2077, 0.1958, 0.7136], ["N", 0.9974, 0.9879, 0.9616], ["N", 0.7998, 0.0031, 0.7154], ["O", 0.559, 0.5117, 0.8992], ["O", 0.9796, 0.9733, 0.7566], ["O", 0.2428, 0.1221, 0.8541], ["Ta", 0.3399, 0.8561, 0.6818], ["O", 0.1454, 0.3396, 0.8984], ["O", 0.731, 0.5434, 0.8209], ["Ta", 0.1455, 0.6882, 0.9374], ["Ta", 0.1085, 0.172, 0.8735], ["O", 0.6351, 0.1235, 0.7074], ["O", 0.3476, 0.168, 0.9652], ["N", 0.1359, 0.5379, 0.8296], ["Ta", 0.6743, 0.1865, 0.9349], ["O", 0.0295, 0.0219, 0.6534], ["O", 0.8831, 0.3818, 0.8011], ["Ta", 0.0572, 0.3744, 0.8027], ["O", 0.837, 0.178, 0.9633], ["O", 0.8457, 0.3344, 0.7267], ["O", 0.2621, 0.8725, 0.8483], ["O", 0.4951, 0.508, 0.9627], ["O", 0.1699, 0.8333, 0.653], ["O", 0.7461, 0.6966, 0.7628], ["O", 0.6566, 0.0941, 0.7715], ["O", 0.6386, 0.1845, 0.8252], ["O", 0.4488, 0.4522, 0.7462], ["Ta", 0.7112, 0.3276, 0.6936], ["O", 0.4446, 0.8533, 0.8031], ["O", 0.3005, 0.9848, 0.7022], ["O", 0.036, 0.7691, 0.9219], ["N", 0.0609, 0.2191, 0.8299], ["Ta", 0.4899, 0.5939, 0.8639], ["O", 0.2209, 0.5124, 0.7777], ["O", 0.0039, 0.6998, 0.8574], ["N", 0.9975, 0.5061, 0.6572], ["Ta", 0.629, 0.01, 0.8126], ["Ta", 0.0012, 0.2649, 0.9289], ["O", 0.6613, 0.0122, 0.9131], ["Ta", 0.0026, 0.9347, 0.9231], ["Ta", 0.6405, 0.5125, 0.7342], ["O", 0.6896, 0.7467, 0.8543], ["Ta", 0.8504, 0.8556, 0.7256], ["O", 0.3322, 0.8676, 0.9161], ["O", 0.4779, 0.2878, 0.8066], ["N", 0.5235, 0.018, 0.9612], ["N", 0.6521, 0.8288, 0.6547], ["Ta", 0.1483, 0.4866, 0.6813], ["N", 0.3257, 0.6921, 0.9599], ["O", 0.554, 0.3319, 0.7096], ["Ta", 0.2447, 0.3558, 0.7361], ["O", 0.1365, 0.326, 0.9624], ["O", 0.0846, 0.3692, 0.7159], ["O", 0.0167, 0.5329, 0.9633], ["O", 0.862, 0.3134, 0.9156], ["O", 0.5159, 0.1782, 0.9131], ["O", 0.3239, 0.6627, 0.6539], ["O", 0.6774, 0.3229, 0.9636], ["N", 0.9321, 0.0865, 0.9067], ["O", 0.3174, 0.1575, 0.6533], ["O", 0.6899, 0.4157, 0.7648], ["O", 0.671, 0.3354, 0.6526], ["Ta", 0.3351, 0.0524, 0.9319], ["N", 0.502, 0.6074, 0.8141], ["O", 0.2033, 0.8681, 0.9649], ["O", 0.2136, 0.2741, 0.7793], ["O", 0.1705, 0.0439, 0.8057], ["N", 0.6616, 0.6808, 0.7094], ["Ta", 0.7488, 0.9167, 0.8848], ["N", 0.4897, 0.9838, 0.6541], ["Ta", 0.175, 0.0524, 0.6846], ["Ta", 0.5203, 0.664, 0.6815], ["O", 0.3487, 0.3905, 0.8513], ["O", 0.5025, 0.5211, 0.6528], ["O", 0.799, 0.7921, 0.9123], ["O", 0.1607, 0.6723, 0.6991], ["O", 0.4789, 0.8176, 0.7007], ["Ta", 0.6949, 0.3701, 0.8046], ["N", 0.9982, 0.856, 0.7011], ["N", 0.8178, 0.5395, 0.7073], ["O", 0.7841, 0.6488, 0.9614], ["O", 0.6317, 0.8097, 0.9621], ["N", 0.5446, 0.7385, 0.9046], ["Ta", 0.4856, 0.8374, 0.935], ["N", 0.7616, 0.9337, 0.801], ["N", 0.812, 0.1554, 0.6547], ["O", 0.8526, 0.6715, 0.651], ["Ta", 0.2989, 0.2535, 0.8174], ["Ta", 0.086, 0.8982, 0.8429], ["Ta", 0.7283, 0.729, 0.8067], ["O", 0.3365, 0.5234, 0.7029], ["Ta", 0.3521, 0.6503, 0.8107], ["O", 0.6862, 0.9923, 0.8532], ["Ta", 0.1722, 0.6771, 0.8612], ["Ta", 0.9801, 0.0387, 0.7957], ["O", 0.9468, 0.1995, 0.7712], ["Ta", 0.6282, 0.6334, 0.9324], ["Ta", 0.796, 0.1539, 0.7412]]}, "structure_after_r2scan": {"lattice_angstrom": [[9.228, 5.328, 0.0], [-9.228, 5.328, 0.0], [0.0, 0.0, 44.509]], "sites_fractional": [["Si", 0.9969, 0.4963, 0.6173], ["Si", 0.1678, 0.8324, 0.6152], ["Si", 0.0043, 0.0025, 0.6171], ["Si", 0.1658, 0.3346, 0.6155], ["Si", 0.3324, 0.6648, 0.6154], ["Si", 0.3316, 0.1645, 0.6164], ["Si", 0.5009, 0.5004, 0.6155], ["Si", 0.667, 0.8309, 0.6159], ["Si", 0.4996, 0.9975, 0.6157], ["Si", 0.6667, 0.3323, 0.6152], ["Si", 0.8366, 0.6662, 0.6146], ["Si", 0.8309, 0.1666, 0.617], ["C", 0.1652, 0.6641, 0.6022], ["C", 0.3334, 0.9993, 0.6018], ["C", 0.1679, 0.1689, 0.602], ["C", 0.3338, 0.4998, 0.6016], ["C", 0.4995, 0.8306, 0.6014], ["C", 0.4989, 0.3322, 0.6027], ["C", 0.6687, 0.6657, 0.6017], ["C", 0.835, 0.0001, 0.603], ["C", 0.6652, 0.1653, 0.6015], ["C", 0.8335, 0.4982, 0.6014], ["C", 0.0024, 0.8352, 0.6018], ["C", 0.9981, 0.332, 0.6022], ["Si", 0.1661, 0.6658, 0.5594], ["Si", 0.3334, 0.9999, 0.5593], ["Si", 0.1667, 0.167, 0.5595], ["Si", 0.3334, 0.5, 0.5591], ["Si", 0.4997, 0.8326, 0.5592], ["Si", 0.4995, 0.3329, 0.5595], ["Si", 0.667, 0.6666, 0.5592], ["Si", 0.8339, 0.0002, 0.5599], ["Si", 0.6664, 0.1662, 0.5593], ["Si", 0.8337, 0.4994, 0.5592], ["Si", 0.0006, 0.8341, 0.5593], ["Si", 0.9991, 0.3329, 0.5595], ["C", 0.1667, 0.5, 0.5451], ["C", 0.3333, 0.8333, 0.5451], ["C", 0.1667, 1.0, 0.5451], ["C", 0.3333, 0.3333, 0.5451], ["C", 0.5, 0.6667, 0.5451], ["C", 0.5, 0.1667, 0.5451], ["C", 0.6667, 0.5, 0.5451], ["C", 0.8333, 0.8333, 0.5451], ["C", 0.6667, 1.0, 0.5451], ["C", 0.8333, 0.3333, 0.5451], ["C", 0.0, 0.6667, 0.5451], ["C", 0.0, 0.1667, 0.5451], ["Si", 0.1667, 0.5, 0.5026], ["Si", 0.3333, 0.8333, 0.5026], ["Si", 0.1667, 1.0, 0.5026], ["Si", 0.3333, 0.3333, 0.5026], ["Si", 0.5, 0.6667, 0.5026], ["Si", 0.5, 0.1667, 0.5026], ["Si", 0.6667, 0.5, 0.5026], ["Si", 0.8333, 0.8333, 0.5026], ["Si", 0.6667, 1.0, 0.5026], ["Si", 0.8333, 0.3333, 0.5026], ["Si", 0.0, 0.6667, 0.5026], ["Si", 0.0, 0.1667, 0.5026], ["C", 0.1667, 0.6667, 0.4884], ["C", 0.3333, 0.0, 0.4884], ["C", 0.1667, 0.1667, 0.4884], ["C", 0.3333, 0.5, 0.4884], ["C", 0.5, 0.8333, 0.4884], ["C", 0.5, 0.3333, 0.4884], ["C", 0.6667, 0.6667, 0.4884], ["C", 0.8333, 0.0, 0.4884], ["C", 0.6667, 0.1667, 0.4884], ["C", 0.8333, 0.5, 0.4884], ["C", 0.0, 0.8333, 0.4884], ["C", 0.0, 0.3333, 0.4884], ["Si", 0.1667, 0.6667, 0.446], ["Si", 0.3333, 0.0, 0.446], ["Si", 0.1667, 0.1667, 0.446], ["Si", 0.3333, 0.5, 0.446], ["Si", 0.5, 0.8333, 0.446], ["Si", 0.5, 0.3333, 0.446], ["Si", 0.6667, 0.6667, 0.446], ["Si", 0.8333, 0.0, 0.446], ["Si", 0.6667, 0.1667, 0.446], ["Si", 0.8333, 0.5, 0.446], ["Si", 0.0, 0.8333, 0.446], ["Si", 0.0, 0.3333, 0.446], ["C", 1.0, 0.5, 0.432], ["C", 0.1667, 0.8333, 0.432], ["C", 0.0, 0.0, 0.432], ["C", 0.1667, 0.3333, 0.432], ["C", 0.3333, 0.6667, 0.432], ["C", 0.3333, 0.1667, 0.432], ["C", 0.5, 0.5, 0.432], ["C", 0.6667, 0.8333, 0.432], ["C", 0.5, 1.0, 0.432], ["C", 0.6667, 0.3333, 0.432], ["C", 0.8333, 0.6667, 0.432], ["C", 0.8333, 0.1667, 0.432], ["Si", 1.0, 0.5, 0.3894], ["Si", 0.1667, 0.8333, 0.3894], ["Si", 0.0, 0.0, 0.3894], ["Si", 0.1667, 0.3333, 0.3894], ["Si", 0.3333, 0.6667, 0.3894], ["Si", 0.3333, 0.1667, 0.3894], ["Si", 0.5, 0.5, 0.3894], ["Si", 0.6667, 0.8333, 0.3894], ["Si", 0.5, 1.0, 0.3894], ["Si", 0.6667, 0.3333, 0.3894], ["Si", 0.8333, 0.6667, 0.3894], ["Si", 0.8333, 0.1667, 0.3894], ["C", 0.1667, 0.6667, 0.3752], ["C", 0.3333, 0.0, 0.3752], ["C", 0.1667, 0.1667, 0.3752], ["C", 0.3333, 0.5, 0.3752], ["C", 0.5, 0.8333, 0.3752], ["C", 0.5, 0.3333, 0.3752], ["C", 0.6667, 0.6667, 0.3752], ["C", 0.8333, 0.0, 0.3752], ["C", 0.6667, 0.1667, 0.3752], ["C", 0.8333, 0.5, 0.3752], ["C", 0.0, 0.8333, 0.3752], ["C", 0.0, 0.3333, 0.3752], ["H", 0.1667, 0.6667, 0.3512], ["H", 0.3333, 0.0, 0.3512], ["H", 0.1667, 0.1667, 0.3512], ["H", 0.3333, 0.5, 0.3512], ["H", 0.5, 0.8333, 0.3512], ["H", 0.5, 0.3333, 0.3512], ["H", 0.6667, 0.6667, 0.3512], ["H", 0.8333, 0.0, 0.3512], ["H", 0.6667, 0.1667, 0.3512], ["H", 0.8333, 0.5, 0.3512], ["H", 0.0, 0.8333, 0.3512], ["H", 0.0, 0.3333, 0.3512], ["Si", 0.0009, 0.5044, 0.0005], ["Si", 0.1722, 0.8405, 0.001], ["Si", 0.9992, 0.9976, 0.9994], ["Si", 0.1618, 0.331, 0.9989], ["Si", 0.3307, 0.6685, 0.9988], ["Si", 0.3355, 0.1678, 0.001], ["Si", 0.4968, 0.4992, 1.0], ["Si", 0.661, 0.8287, 0.9996], ["Si", 0.5034, 0.0024, 0.9998], ["Si", 0.6689, 0.332, 0.9998], ["Si", 0.8244, 0.6629, 0.9981], ["Si", 0.8333, 0.166, 0.0004], ["C", 0.1671, 0.6698, 0.0143], ["C", 0.3372, 0.0033, 0.0151], ["C", 0.1665, 0.1671, 0.0135], ["C", 0.3295, 0.4992, 0.0126], ["C", 0.4984, 0.8332, 0.0139], ["C", 0.5023, 0.3353, 0.0136], ["C", 0.6632, 0.6657, 0.0143], ["C", 0.8309, 0.9975, 0.0131], ["C", 0.6681, 0.1669, 0.0146], ["C", 0.8324, 0.501, 0.0132], ["C", 0.9975, 0.8295, 0.0129], ["C", 0.9987, 0.335, 0.0138], ["Si", 0.167, 0.6673, 0.0566], ["Si", 0.3343, 0.0004, 0.0569], ["Si", 0.1665, 0.1668, 0.0562], ["Si", 0.3324, 0.4999, 0.0559], ["Si", 0.4996, 0.8332, 0.0563], ["Si", 0.5007, 0.3338, 0.0564], ["Si", 0.6662, 0.6667, 0.0565], ["Si", 0.8324, 0.999, 0.0561], ["Si", 0.6668, 0.1665, 0.0567], ["Si", 0.8331, 0.5004, 0.0561], ["Si", 0.999, 0.8319, 0.056], ["Si", 0.9997, 0.3337, 0.0564], ["C", 0.1667, 0.5, 0.0706], ["C", 0.3333, 0.8333, 0.0706], ["C", 0.1667, 1.0, 0.0706], ["C", 0.3333, 0.3333, 0.0706], ["C", 0.5, 0.6667, 0.0706], ["C", 0.5, 0.1667, 0.0706], ["C", 0.6667, 0.5, 0.0706], ["C", 0.8333, 0.8333, 0.0706], ["C", 0.6667, 1.0, 0.0706], ["C", 0.8333, 0.3333, 0.0706], ["C", 0.0, 0.6667, 0.0706], ["C", 0.0, 0.1667, 0.0706], ["Si", 0.1667, 0.5, 0.1131], ["Si", 0.3333, 0.8333, 0.1131], ["Si", 0.1667, 1.0, 0.1131], ["Si", 0.3333, 0.3333, 0.1131], ["Si", 0.5, 0.6667, 0.1131], ["Si", 0.5, 0.1667, 0.1131], ["Si", 0.6667, 0.5, 0.1131], ["Si", 0.8333, 0.8333, 0.1131], ["Si", 0.6667, 1.0, 0.1131], ["Si", 0.8333, 0.3333, 0.1131], ["Si", 0.0, 0.6667, 0.1131], ["Si", 0.0, 0.1667, 0.1131], ["C", 0.1667, 0.6667, 0.1273], ["C", 0.3333, 0.0, 0.1273], ["C", 0.1667, 0.1667, 0.1273], ["C", 0.3333, 0.5, 0.1273], ["C", 0.5, 0.8333, 0.1273], ["C", 0.5, 0.3333, 0.1273], ["C", 0.6667, 0.6667, 0.1273], ["C", 0.8333, 0.0, 0.1273], ["C", 0.6667, 0.1667, 0.1273], ["C", 0.8333, 0.5, 0.1273], ["C", 0.0, 0.8333, 0.1273], ["C", 0.0, 0.3333, 0.1273], ["Si", 0.1667, 0.6667, 0.1697], ["Si", 0.3333, 0.0, 0.1697], ["Si", 0.1667, 0.1667, 0.1697], ["Si", 0.3333, 0.5, 0.1697], ["Si", 0.5, 0.8333, 0.1697], ["Si", 0.5, 0.3333, 0.1697], ["Si", 0.6667, 0.6667, 0.1697], ["Si", 0.8333, 0.0, 0.1697], ["Si", 0.6667, 0.1667, 0.1697], ["Si", 0.8333, 0.5, 0.1697], ["Si", 0.0, 0.8333, 0.1697], ["Si", 0.0, 0.3333, 0.1697], ["C", 1.0, 0.5, 0.1837], ["C", 0.1667, 0.8333, 0.1837], ["C", 0.0, 0.0, 0.1837], ["C", 0.1667, 0.3333, 0.1837], ["C", 0.3333, 0.6667, 0.1837], ["C", 0.3333, 0.1667, 0.1837], ["C", 0.5, 0.5, 0.1837], ["C", 0.6667, 0.8333, 0.1837], ["C", 0.5, 1.0, 0.1837], ["C", 0.6667, 0.3333, 0.1837], ["C", 0.8333, 0.6667, 0.1837], ["C", 0.8333, 0.1667, 0.1837], ["Si", 1.0, 0.5, 0.2263], ["Si", 0.1667, 0.8333, 0.2263], ["Si", 0.0, 0.0, 0.2263], ["Si", 0.1667, 0.3333, 0.2263], ["Si", 0.3333, 0.6667, 0.2263], ["Si", 0.3333, 0.1667, 0.2263], ["Si", 0.5, 0.5, 0.2263], ["Si", 0.6667, 0.8333, 0.2263], ["Si", 0.5, 1.0, 0.2263], ["Si", 0.6667, 0.3333, 0.2263], ["Si", 0.8333, 0.6667, 0.2263], ["Si", 0.8333, 0.1667, 0.2263], ["C", 0.1667, 0.6667, 0.2404], ["C", 0.3333, 0.0, 0.2404], ["C", 0.1667, 0.1667, 0.2404], ["C", 0.3333, 0.5, 0.2404], ["C", 0.5, 0.8333, 0.2404], ["C", 0.5, 0.3333, 0.2404], ["C", 0.6667, 0.6667, 0.2404], ["C", 0.8333, 0.0, 0.2404], ["C", 0.6667, 0.1667, 0.2404], ["C", 0.8333, 0.5, 0.2404], ["C", 0.0, 0.8333, 0.2404], ["C", 0.0, 0.3333, 0.2404], ["H", 0.1667, 0.6667, 0.2645], ["H", 0.3333, 0.0, 0.2645], ["H", 0.1667, 0.1667, 0.2645], ["H", 0.3333, 0.5, 0.2645], ["H", 0.5, 0.8333, 0.2645], ["H", 0.5, 0.3333, 0.2645], ["H", 0.6667, 0.6667, 0.2645], ["H", 0.8333, 0.0, 0.2645], ["H", 0.6667, 0.1667, 0.2645], ["H", 0.8333, 0.5, 0.2645], ["H", 0.0, 0.8333, 0.2645], ["H", 0.0, 0.3333, 0.2645], ["N", 0.9703, 0.9404, 0.8673], ["Ta", 0.6813, 0.9967, 0.6771], ["N", 0.3735, 0.6557, 0.8553], ["N", 0.202, 0.068, 0.9102], ["O", 0.164, 0.3542, 0.6524], ["N", 0.9389, 0.8125, 0.8121], ["O", 0.1452, 0.5818, 0.9016], ["Ta", 0.9751, 0.6563, 0.6816], ["N", 0.2095, 0.1853, 0.713], ["N", 0.9993, 0.9854, 0.9617], ["N", 0.8052, 0.988, 0.7145], ["O", 0.5639, 0.4992, 0.9001], ["O", 0.9825, 0.9538, 0.7563], ["O", 0.2444, 0.0999, 0.854], ["Ta", 0.3443, 0.8485, 0.6817], ["O", 0.1464, 0.3213, 0.898], ["O", 0.7336, 0.5193, 0.8204], ["Ta", 0.1463, 0.6781, 0.9371], ["Ta", 0.1131, 0.1502, 0.8744], ["O", 0.6394, 0.1084, 0.708], ["O", 0.3487, 0.1633, 0.9646], ["N", 0.1377, 0.5181, 0.8286], ["Ta", 0.6786, 0.1807, 0.9348], ["O", 0.0284, 0.0144, 0.6536], ["O", 0.8832, 0.3539, 0.8014], ["Ta", 0.0603, 0.352, 0.8026], ["O", 0.8353, 0.1681, 0.9631], ["O", 0.8558, 0.3175, 0.725], ["O", 0.2619, 0.8484, 0.8465], ["O", 0.4951, 0.5023, 0.9629], ["O", 0.1731, 0.829, 0.6529], ["O", 0.7506, 0.6753, 0.7625], ["O", 0.6615, 0.0713, 0.7706], ["O", 0.6349, 0.1557, 0.8239], ["O", 0.4549, 0.4339, 0.744], ["Ta", 0.7262, 0.3131, 0.6912], ["O", 0.4457, 0.8285, 0.8009], ["O", 0.3036, 0.9766, 0.7019], ["O", 0.0358, 0.7557, 0.921], ["N", 0.0661, 0.198, 0.8286], ["Ta", 0.4959, 0.5754, 0.8645], ["O", 0.225, 0.4903, 0.7771], ["O", 0.0062, 0.6777, 0.8581], ["N", 0.0, 0.4992, 0.6569], ["Ta", 0.6301, 0.9849, 0.8109], ["Ta", 0.0036, 0.2484, 0.9288], ["O", 0.6632, 0.0024, 0.9129], ["Ta", 0.0016, 0.9213, 0.9242], ["Ta", 0.647, 0.4892, 0.733], ["O", 0.6916, 0.7261, 0.8547], ["Ta", 0.8507, 0.8371, 0.7254], ["O", 0.3346, 0.8578, 0.9156], ["O", 0.4813, 0.2664, 0.8061], ["N", 0.5226, 0.0123, 0.9606], ["N", 0.6548, 0.8231, 0.6546], ["Ta", 0.154, 0.4799, 0.6814], ["N", 0.3269, 0.6876, 0.9599], ["O", 0.567, 0.3135, 0.7089], ["Ta", 0.2508, 0.3439, 0.7366], ["O", 0.1385, 0.3206, 0.9623], ["O", 0.0947, 0.3621, 0.7158], ["O", 0.0163, 0.5273, 0.9633], ["O", 0.8669, 0.299, 0.9148], ["O", 0.5188, 0.169, 0.9128], ["O", 0.3251, 0.6583, 0.6537], ["O", 0.6805, 0.3173, 0.9631], ["N", 0.9329, 0.0687, 0.9067], ["O", 0.3184, 0.1512, 0.6532], ["O", 0.6953, 0.3934, 0.7643], ["O", 0.6717, 0.3335, 0.6519], ["Ta", 0.3398, 0.0438, 0.9325], ["N", 0.5078, 0.5869, 0.8137], ["O", 0.2034, 0.8625, 0.9641], ["O", 0.224, 0.2555, 0.7788], ["O", 0.1713, 0.0215, 0.8056], ["N", 0.6643, 0.6625, 0.7091], ["Ta", 0.7464, 0.9007, 0.8849], ["N", 0.4931, 0.9773, 0.6541], ["Ta", 0.177, 0.042, 0.684], ["Ta", 0.5258, 0.6548, 0.6817], ["O", 0.3532, 0.3714, 0.8507], ["O", 0.5033, 0.5149, 0.6524], ["O", 0.8, 0.7799, 0.9123], ["O", 0.1636, 0.6647, 0.6986], ["O", 0.484, 0.8098, 0.7005], ["Ta", 0.6965, 0.3451, 0.8041], ["N", 0.0003, 0.8436, 0.7008], ["N", 0.8239, 0.5229, 0.7065], ["O", 0.7874, 0.6459, 0.9618], ["O", 0.6329, 0.8041, 0.9621], ["N", 0.5439, 0.7259, 0.9044], ["Ta", 0.4878, 0.8299, 0.935], ["N", 0.7657, 0.9095, 0.8003], ["N", 0.8093, 0.1596, 0.6556], ["O", 0.8551, 0.6651, 0.6509], ["Ta", 0.3026, 0.2316, 0.8171], ["Ta", 0.0844, 0.8744, 0.8432], ["Ta", 0.7312, 0.7031, 0.806], ["O", 0.3421, 0.5174, 0.7024], ["Ta", 0.3566, 0.6273, 0.8104], ["O", 0.6917, 0.9734, 0.8522], ["Ta", 0.1757, 0.656, 0.8609], ["Ta", 0.9837, 0.0164, 0.7954], ["O", 0.9549, 0.1818, 0.7703], ["Ta", 0.6293, 0.6241, 0.9331], ["Ta", 0.8028, 0.138, 0.7405]]}, "definitions": "The barrier for holes is the channel's valence edge less the insulator's, and that for electrons is the insulator's conduction edge less the channel's. By our own rule, the glass's valence edge passes over one filled level for every 20 anions, which in oxides usually puts it 0.2 to 0.7 eV under the highest, and with nitrogen can put it further. Its conduction edge passes over up to as many empty levels that are spread over fewer than ten atoms.", "run_times": ["r²SCAN and HSE06 on the channel's crystal (8 atoms): 8 s on 16 vCPUs (Intel Xeon).", "melt, quench and vibrations of the glass with PET-MAD, 6 runs (98 atoms): 1,614 to 2,679 s each on 4 vCPUs (AMD EPYC).", "r²SCAN relaxation of the glass in the DFT code, 6 runs (98 atoms): 198 to 735 s each on 16 vCPUs (AMD EPYC, Intel Xeon).", "levels of the glass in the DFT code, once with HSE06 and twice with dielectric-dependent PBE0, 6 runs (98 atoms): 195 to 745 s each on 16 vCPUs (AMD EPYC, Intel Xeon).", "melt and quench of the insulator on the channel with PET-MAD, 10 runs (274 atoms): 684 to 1,624 s each on 16 vCPUs (AMD EPYC, Intel Xeon).", "r²SCAN relaxation of the stack in the DFT code, 10 runs (370 atoms): 190 to 437 s each on 16 vCPUs (AMD EPYC, Intel Xeon)."]}